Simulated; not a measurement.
{"formula": "MoFePt2", "space_group": "I4/mmm", "property": "optical response and colour of a metal", "method": {"name": "r²SCAN", "program": "dft", "known_error": "In our tests on 21 metals, its reflectance near 633 nm missed the measured one by 4 percentage points in the median, but by 19 to 28 in copper, TiN and AuAl₂, and in an earlier test by 38 in VN."}, "notes": ["The spectrum is that of independent particles, without local fields or spin–orbit coupling. The free electrons' damping isn't calculated, but taken as 0.1 eV. The transitions between bands are smeared by 0.1 eV, and their lifetimes, which would smooth peaks and dips, are left out.", "A reflectance is a flat surface's at normal incidence, and the colour is that of its mirror reflection in daylight. They and ε are means over polarisations. The film is free-standing and has that mean ε, and the sunlight is AM1.5G. The sphere is far smaller than the wavelength, and a value for a range is a mean over photon energy. The dip is the lowest clear local minimum from 390 to 750 nm, and its place is only rough.", "These are the figures of the magnetic order that is given, and can change much with that order. The plasma energy and colour can be far off if the moments are false.", "The lowest plasmon is taken as the first energy at which ε₁ rises through zero with an ε₂ under 2, or under 5 if that zero is sharp.", "The remaining notes are on the crystal's structure and ground state.", "r²SCAN puts the magnetic metals Cr, Fe and Co too low in energy beside many of their compounds, so one that has been made can seem unstable, most of all where that element is among its competing phases.", "r²SCAN can give a metal moments that are too large, or that the real one lacks, and can choose the wrong order."], "values": {"unscreened_plasma_energy_of_free_electrons_eV": 3.99, "polarisation_of_plasmon_and_onset": "none, as they are those of the mean ε", "lowest_plasmon_eV": null, "interband_onset_eV": null, "reflectance_percent": {"450 nm": 58, "550 nm": 59, "633 nm": 59, "650 nm": 59}, "permittivity_at_633_nm": {"ε1": 5.6, "ε2": 33}, "dip_in_reflectance": {"wavelength_nm": 580, "reflectance_percent": 58}, "interband_ε2": {"0.5 eV": 54, "0.75 eV": 50, "1 eV": 43, "1.25 eV": 42, "1.5 eV": 41, "2 eV": 32, "3 eV": 26, "5 eV": 8.2}, "colour_CIELAB": {"L*": 81, "a*": -1, "b*": 0, "C*": 1}, "sunlight_absorbed_by_an_opaque_piece_percent": 39, "daylight_through_a_10_nm_film_percent": 13, "width_of_hyperbolic_range_eV": 0.0, "absorption_of_a_small_sphere_in_water_um2_per_um3": {"400 to 700 nm": 8.4, "700 to 1350 nm": 3.3}, "mean_interband_ε2_from_800_to_2500_nm": 45}, "structure": {"cell": {"a": 3.838, "c": 7.889}, "sites": [["Mo", "2a", 0, 0, 0], ["Fe", "2b", 0, 0, 0.5], ["Pt", "4d", 0, 0.5, 0.25]], "relaxed_in": "r²SCAN", "starting_structure": "a calculated one from the Alexandria database"}, "ground_state": {"method": "r²SCAN", "program": "dft", "energy_above_hull_meV_per_atom": 79, "magnetic_order": "ferrimagnetic"}, "notes_on_the_results": {"notes": ["The free electrons' plasma energy is 3.99 eV (4.0 across c and 4.1 along c). The mean ε₁ first rises through zero at 0.58 eV, but with an ε₂ of 59 that is too damped to count as a plasmon. The mean ε has no plasmon up to 24 eV.", "The mean ε₂ of the transitions between bands is already over 1 at 0.3 eV, the lowest energy that is looked at, so no onset is given.", "At 633 nm, depending on the polarisation, it reflects 61% across c and 54% along c, a contrast of 7 points.", "The absorption of a small sphere of it in water has no strong, clear peak between 0.5 and 5 eV, but rises to 56 μm² per μm³ by 5 eV. The sphere's plasmon needs ε₁ near −3.5 and a small ε₂.", "From 2.35 eV to 3.53 eV, ε₁ is negative for one polarisation and positive for another, and that is the widest of several such stretches. But to count as hyperbolic it has to be larger in size than ε₂ in both, and no such range is 0.05 eV wide. Within that stretch it comes nearest at 2.97 eV, where ε is −7.4 + 27i across c and 6.5 + 24i along c."]}, "run_times": {"this_property": ["r²SCAN single point with independent-particle optics (4 atoms, 3,456 k-points, 74 bands, k·p interpolation between the k-points, spin-polarised): 2.8 min on 4 vCPUs (Intel Xeon)."]}}